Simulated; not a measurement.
{"reaction": "[Fe(H₂O)₆]³⁺ + C₂H₃N₃ ⇌ [Fe(C₂H₃N₃)(H₂O)₅]³⁺ + H₂O", "what": "Binding of C₂H₃N₃, to give Fe(III) with 1 × 1,2,3-triazole, at a net charge of +3", "ligand": {"name": "1,2,3-triazole", "as_a_neutral_molecule": "C₂H₃N₃", "SMILES_without_its_movable_protons,_and_with_its_donors_numbered": "c1c[n-:1][n:2][n:3]1"}, "about": "An equilibrium in water at 25 °C and infinite dilution, of the sort that decides what wet etches, cleans and polishes dissolve and keep in solution. A complex here has one central atom, and is given in its lowest form found, with whatever number of bound waters that has. Ions and ligands are crossed to fill series, so many of these species would really precipitate, polymerise or react further, or form too slowly to be seen, and none of that is considered.", "series": ["Binding of C₂H₃N₃, to give M(III) with 1 × 1,2,3-triazole, at a net charge of +3", "Binding of L, with a charge of 0, to give Fe(III) with 1 × L, at a net charge of +3", "Binding of C₂H₃N₃, to give Fe(III) with n × 1,2,3-triazole, at a net charge of +3"], "method": {"solvent": "There are two models of the water, both inside a continuum. The fuller one gives each solute 12 explicit outer waters, beyond any that are bound to its centre. The other has no outer waters. The continuum has no hydrogen bonds, and hydrates small or highly charged ions too weakly, so without outer waters a reaction that neutralises charge is often too favourable by many powers of ten.", "structures": "The learned potential OrbMol-v2, with a cheap continuum and corrections from DFT, searched the number of bound waters, the donors, the protons' places, the shape and the conformation. The lowest forms were then relaxed in B3LYP-D4 by PySCF, in C-PCM water with SMD's radii, with def2-SVP on H to F, def2-TZVP on heavier atoms (less the main groups' f functions), and diffuse functions on N, chalcogens and halogens. They were ranked by their free energy in ωB97M-V, the main method, less 8 kJ/mol for each bound water, which is our estimate of its gain from outer waters. The lowest was given outer waters, as were any close second and any likely form with one or two more bound waters, which may last only among outer ones. The lowest of those was then taken, by that method and the potential's vibrations, or by DFT's own where those were in doubt. It's used in every method. The model with no outer waters uses the form from which that cluster was begun, which needn't be its own lowest. Except under its clusters, a species is described below as it is with no outer waters.", "outer_waters": "The learned potential searched about 250 arrangements of the outer waters on that form, and B3LYP-D4 relaxed the whole of the likeliest cluster in which the solute keeps its protons and ligands. Its vibrations are from one-sided differences of DFT's forces, less the potential's estimate of their anharmonic error. A solute X has the chemical potential of X(H₂O)₁₂, less that of (H₂O)₁₂ at a twelfth of the liquid's concentration. One minimum so stands for the liquid's many arrangements. Bound waters may come off as it relaxes, which leaves more than 12 outer ones, and those further ones are subtracted at water's own chemical potential. The solute's conformation isn't searched again among the waters, so it may keep an inner hydrogen bond that they would really open. A free ligand, or an ion with only water's ligands, usually has the mean of two or three independent searches. Any CCSD(T) value with outer waters is ωB97M-V's, plus what CCSD(T) changes in the reaction without them, in which each proton is for this counted as H₃O⁺ less H₂O. There is none if a species has another form among the waters.", "free_energies": "All methods share the terms for nuclear motion: a rigid rotor with B3LYP-D4's unscaled harmonic vibrations, from differences of its forces, with Grimme's free-rotor entropy for modes under about 100 cm⁻¹. Small imaginary wavenumbers, which waters' nearly free turns often give, count as real. The terms include the spin's multiplicity and the symmetry number, which for a complex and its clusters is that of its donors on the nearest ideal polyhedron, halved if it's chiral and its ligand isn't. A linear complex has the whole molecule's, if that is larger. Other forms, conformers and orbital degeneracy aren't counted. Solutes are at 1 mol/L, and water is the pure liquid.", "stand_ins": "So it searched again, with a closed-shell element standing in for the centre, for the forms of [Fe(C₂H₃N₃)(H₂O)₅]³⁺. DFT relaxed both results with the real element, and the second was taken if it was clearly lower or a new form.", "energies": "Final energies are single points by PySCF, in the def2-TZVPD basis with density fitting, in SMD's continuum of water at 25 °C, with SMD18's radii for Br and I and at least 2 Å for each metal. Elements past Kr have def2's scalar-relativistic core potentials, and there is no other relativity, no spin–orbit coupling and no counterpoise correction. The second continuum is C-PCM, with 1.2 times the van der Waals radii (1.32 Å for H, and at least 2.4 Å for metals) and no surface tensions. The values in a vacuum are on the same structures. There most ions with two or more negative charges don't bind their last electrons, which only the basis holds in. Open shells are unrestricted. Several fillings of the centre's open shell were tried where its levels lie close.", "water": "With outer waters, a water molecule's chemical potential is the step from (H₂O)₁₂ to (H₂O)₁₃, by the means of about 16 searches of each. Without them, it's that of one molecule in the continuum, at 55.34 mol/L.", "properties": "Charges, spins and Wiberg's bond orders are of ωB97M-V's orbitals in SMD, in intrinsic atomic orbitals that are built on the free atoms' Hartree–Fock orbitals. The frontier levels are that calculation's too, where the lowest empty one is often a diffuse state, and the dipole is about the centre of mass.", "tests": "Of 464 species that were searched again with twice the starts, 13 came out over 14 kJ/mol lower with outer waters, which is 2.5 powers of ten in a constant, and 13 as much higher. The largest fall was 25 kJ/mol. Of 925 searches of outer waters on ions that had several, 1 ended over 25 kJ/mol above their middle one, or the lower of two. Such a stray is left out, but wouldn't be noticed in a complex with a ligand, which nearly always has only one. In 189 reactions with no outer waters, ωB97M-V/def2-QZVPPD was 2.9 kJ/mol from the main method on average (4.2% of their free energies' mean size). In 189 reactions with no outer waters, ωB97M-V by Psi4 was 0.9 kJ/mol from the main method on average (1.3% of their free energies' mean size).", "runs": "The runs below include those on rival forms, whose warnings needn't apply to the forms that are used."}, "results": [{"model": "with 12 outer waters", "equation": "[Fe(H₂O)₆]³⁺ + C₂H₃N₃ ⇌ [Fe(C₂H₃N₃)(H₂O)₅]³⁺ + H₂O", "known_error": "Against 553 binding constants that were measured, or follow from measured constants, ωB97M-V's values with 12 outer waters were 2.5 powers of ten off on average (50% of their mean size), with a mean error of +1.8. The other methods' average misses were: PBE0-D3(BJ) 3.3, r²SCAN-D4 2.9, CCSD(T) 2.5 (on 131). Between like-charged cases that differ only in the ion or the ligand, the 2741 changes were off by 67% of their measured mean size, and 92% of the 1754 of a power of ten or more had the right sign. Within one oxidation state, the 2708 changes were off by 67% of their measured mean size, and 92% of the 1736 of a power of ten or more had the right sign. The check of ωB97M-V, whose marks were 2 powers of ten, 50% and 85%, was missed. For the 270 with a ligand that we class, like this one, as binding by one donor, the mean error was +0.3, with a standard deviation of 1.9. For the 19 with this ion, the mean error was +2.4, with a standard deviation of 4.2. Too few have this case's charges or this ligand to give an error for those.", "scatter": "Independent searches of one solute's outer waters scatter by about 6 kJ/mol, which here is a standard deviation of about 1.3 in the value.", "log₁₀ K of binding": {"ωB97M-V": -0.9, "PBE0-D3(BJ)": -1.2, "r²SCAN-D4": -1.7}, "agreement": "The 3 methods agree in sign, and span 0.8. They share the structures and the model of the water, whose errors aren't in that spread."}, {"model": "with no outer waters", "equation": "[Fe(H₂O)₆]³⁺ + C₂H₃N₃ ⇌ [Fe(C₂H₃N₃)(H₂O)₅]³⁺ + H₂O", "known_error": "Against 553 binding constants that were measured, or follow from measured constants, ωB97M-V's values with no outer waters were 9.3 powers of ten off on average (185% of their mean size), with a mean error of +9.3. The other methods' average misses were: PBE0-D3(BJ) 10.0, r²SCAN-D4 10.1, LC-ωPBE-D3(BJ) 10.4, CCSD(T) 9.1 (on 188). Between like-charged cases that differ only in the ion or the ligand, the 2741 changes were off by 121% of their measured mean size, and 93% of the 1754 of a power of ten or more had the right sign. Within one oxidation state, the 2708 changes were off by 120% of their measured mean size, and 93% of the 1736 of a power of ten or more had the right sign. The check of ωB97M-V, whose marks were 2 powers of ten, 50% and 85%, was missed. For the 270 with a ligand that we class, like this one, as binding by one donor, the mean error was +6.9, with a standard deviation of 5.1. For the 19 with this ion, the mean error was +18.2, with a standard deviation of 9.7. Too few have this case's charges or this ligand to give an error for those.", "log₁₀ K of binding": {"ωB97M-V": 1.1, "PBE0-D3(BJ)": 2.1, "r²SCAN-D4": 1.3, "LC-ωPBE-D3(BJ)": 2.5}, "agreement": "The 4 methods agree in sign, and span 1.4, or 127% of ωB97M-V's value. They share the structures and the model of the water, whose errors aren't in that spread.", "in_another_continuum": {"ωB97M-V in C-PCM": 4.0}}], "free_energy's_parts_kJ_per_mol": {"ωB97M-V energy in a vacuum": -226.4, "ωB97M-V SMD solvation": 203.5, "B3LYP-D4 nuclear motion, with spin and symmetry": 16.4, "total with no outer waters": -6.5, "ωB97M-V change to the model with outer waters": 11.4, "total with 12 outer waters": 5.0}, "species": [{"species": "[Fe(H₂O)₆]³⁺", "spin": "sextet", "spins_tried": ["sextet"], "ωB97M-V_⟨S²⟩": 8.754, "coordination_number": 6, "shape": "octahedral", "bonds_to_the_centre": [{"donor": "H₂O", "B3LYP-D4_lengths_Å": [2.031, 2.032, 2.033, 2.034, 2.035, 2.036], "ωB97M-V_bond_orders": [0.27, 0.26, 0.27, 0.27, 0.27, 0.27]}], "ωB97M-V_charges_e": {"Fe": 2.03, "H₂O, on average": 0.16}, "ωB97M-V_spin_on_the_centre": 4.42, "most_positive_proton": {"on": "O", "ωB97M-V_charge_e": 0.46, "B3LYP-D4_bond_length_Å": 0.974}, "ωB97M-V_levels_eV": {"highest filled": -12.939, "lowest empty": -2.692}, "ωB97M-V_dipole_D": 3.85, "ωB97M-V_SMD_solvation_energy_kJ_per_mol": -1959.8, "B3LYP-D4_zero_point_energy_kJ_per_mol": 389.2, "symmetry_number": 24, "searched": {"relaxations by the learned potential": 264, "constitutions ranked by DFT": 7, "forms that DFT began to relax": 4}, "its_clusters_with_outer_waters": [{"hydrogen_bonds_given_to_the_outer_waters": 12, "hydrogen_bonds_taken_from_them": 2, "ωB97M-V_charge_on_them_e": 1.03, "B3LYP-D4_bonds_to_the_centre_Å": {"H₂O": [2.023, 2.024, 2.038, 2.044, 2.055, 2.057]}, "ωB97M-V_chemical_potential_less_that_with_no_outer_waters_kJ_per_mol": -102.1}, {"hydrogen_bonds_given_to_the_outer_waters": 12, "hydrogen_bonds_taken_from_them": 1, "ωB97M-V_charge_on_them_e": 1.04, "B3LYP-D4_bonds_to_the_centre_Å": {"H₂O": [2.01, 2.022, 2.025, 2.03, 2.066, 2.083]}, "ωB97M-V_chemical_potential_less_that_with_no_outer_waters_kJ_per_mol": -101.3}, {"hydrogen_bonds_given_to_the_outer_waters": 12, "hydrogen_bonds_taken_from_them": 1, "ωB97M-V_charge_on_them_e": 1.06, "B3LYP-D4_bonds_to_the_centre_Å": {"H₂O": [2.021, 2.022, 2.025, 2.046, 2.066, 2.074]}, "ωB97M-V_chemical_potential_less_that_with_no_outer_waters_kJ_per_mol": -102.6}]}, {"species": "C₂H₃N₃", "spin": "singlet", "the_ligands'_movable_protons_are_on": {"ring N (like atom 1)": 1}, "most_positive_proton": {"on": "N", "ωB97M-V_charge_e": 0.379, "B3LYP-D4_bond_length_Å": 1.021}, "ωB97M-V_most_negative_donor's_charge_e": -0.29, "ωB97M-V_levels_eV": {"highest filled": -9.807, "lowest empty": 1.393}, "ωB97M-V_dipole_D": 6.31, "ωB97M-V_SMD_solvation_energy_kJ_per_mol": -44.7, "B3LYP-D4_zero_point_energy_kJ_per_mol": 155.2, "symmetry_number": 1, "searched": {"relaxations by the learned potential": 132, "constitutions ranked by DFT": 2, "forms that DFT began to relax": 2}, "other_forms": [{"form": "C₂H₃N₃", "spin": "singlet", "the_ligands'_movable_protons_are_on": {"ring N (like atom 2)": 1}, "free_energy_above_it_with_no_outer_waters_kJ_per_mol": {"ωB97M-V": -2.3, "PBE0-D3(BJ)": -2.4, "r²SCAN-D4": -1.6, "LC-ωPBE-D3(BJ)": -3.5}}], "forms_compared_with_outer_waters": {"about": "Each is from its own search, and as DFT left it. Their free energies are by ωB97M-V and the learned potential's vibrations, and are unsure by about 10 kJ/mol. ", "forms": [{"form": "C₂H₃N₃", "spin": "singlet", "the_ligands'_movable_protons_are_on": {"ring N (like atom 1)": 1}, "free_energy_kJ_per_mol": 0}, {"form": "C₂H₃N₃", "spin": "singlet", "the_ligands'_movable_protons_are_on": {"ring N (like atom 2)": 1}, "free_energy_kJ_per_mol": 6}]}, "its_clusters_with_outer_waters": [{"hydrogen_bonds_given_to_the_outer_waters": 1, "hydrogen_bonds_taken_from_them": 2, "ωB97M-V_charge_on_them_e": -0.08, "ωB97M-V_chemical_potential_less_that_with_no_outer_waters_kJ_per_mol": 9.2}, {"hydrogen_bonds_given_to_the_outer_waters": 1, "hydrogen_bonds_taken_from_them": 2, "ωB97M-V_charge_on_them_e": -0.08, "ωB97M-V_chemical_potential_less_that_with_no_outer_waters_kJ_per_mol": 14.7}, {"hydrogen_bonds_given_to_the_outer_waters": 1, "hydrogen_bonds_taken_from_them": 3, "ωB97M-V_charge_on_them_e": -0.08, "ωB97M-V_chemical_potential_less_that_with_no_outer_waters_kJ_per_mol": 14.5}]}, {"species": "[Fe(C₂H₃N₃)(H₂O)₅]³⁺", "spin": "sextet", "spins_tried": ["sextet"], "ωB97M-V_⟨S²⟩": 8.754, "coordination_number": 6, "shape": "octahedral", "opposite_each_other": ["H₂O and H₂O", "H₂O and H₂O", "H₂O and ring N (like atom 1) of C₂H₃N₃"], "bonds_to_the_centre": [{"donor": "ring N (like atom 1) of C₂H₃N₃", "B3LYP-D4_lengths_Å": [2.084], "ωB97M-V_bond_orders": [0.3]}, {"donor": "H₂O", "B3LYP-D4_lengths_Å": [2.019, 2.042, 2.05, 2.057, 2.058], "ωB97M-V_bond_orders": [0.27, 0.25, 0.25, 0.25, 0.26]}], "ωB97M-V_charges_e": {"Fe": 2.0, "C₂H₃N₃": 0.23, "H₂O, on average": 0.15}, "ωB97M-V_spin_on_the_centre": 4.4, "the_ligands'_movable_protons_are_on": {"ring N (like atom 1)": 1}, "most_positive_proton": {"on": "O", "ωB97M-V_charge_e": 0.462, "B3LYP-D4_bond_length_Å": 0.974}, "ωB97M-V_levels_eV": {"highest filled": -10.754, "lowest empty": -2.734}, "ωB97M-V_dipole_D": 7.65, "ωB97M-V_SMD_solvation_energy_kJ_per_mol": -1770.3, "B3LYP-D4_zero_point_energy_kJ_per_mol": 486.9, "symmetry_number": 4, "searched": {"relaxations by the learned potential": 528, "constitutions ranked by DFT": 50, "forms that DFT began to relax": 20}, "B3LYP-D4_harmonic_wavenumbers_cm⁻¹": "41 60 72 78 98 108 121 134 139 145 169 180 183 190 210 215 217 233 247 288 316 354 376 415 425 439 451 533 628 645 645 677 702 714 718 750 823 922 972 1004 1094 1109 1200 1242 1333 1403 1470 1559 1563 1565 1571 1581 1596 3291 3306 3544 3593 3706 3706 3707 3714 3749 3783 3784 3790 3797", "B3LYP-D4_atoms_Å": "Fe 0.000 0.000 0.000; C -1.907 0.700 -3.733; C -0.954 0.039 -2.986; N -1.080 0.499 -1.711; N -2.041 1.389 -1.629; N -2.531 1.506 -2.842; H -2.181 0.661 -4.784; H -0.215 -0.705 -3.267; O -1.161 1.381 0.991; O 0.936 -0.312 1.788; O -1.315 -1.537 0.374; O 1.404 1.411 -0.487; O 1.167 -1.371 -0.912; H 1.406 -1.152 1.941; H -1.833 1.790 0.405; H 1.995 1.709 0.229; H -2.264 -1.399 0.202; H 2.114 -1.212 -1.073; H -3.303 2.156 -3.014; H 1.143 2.205 -0.988; H 1.031 -2.326 -0.786; H -1.247 -1.973 1.243; H -1.627 1.080 1.792; H 0.513 -0.055 2.627", "its_clusters_with_outer_waters": [{"hydrogen_bonds_given_to_the_outer_waters": 11, "hydrogen_bonds_taken_from_them": 1, "ωB97M-V_charge_on_them_e": 0.92, "B3LYP-D4_bonds_to_the_centre_Å": {"ring N (like atom 1) of C₂H₃N₃": [2.137], "H₂O": [2.023, 2.024, 2.024, 2.037, 2.061]}, "ωB97M-V_chemical_potential_less_that_with_no_outer_waters_kJ_per_mol": -86.8}], "the_first_cluster's_B3LYP-D4_atoms_Å": "Fe 0.000 0.000 0.000; C -0.749 1.741 -3.855; C 0.114 1.253 -2.892; N -0.655 0.858 -1.844; N -1.920 1.079 -2.108; N -1.979 1.606 -3.312; H -0.585 2.158 -4.845; H 1.196 1.164 -2.886; O -1.491 1.001 0.960; O 0.574 -0.658 1.826; O -1.307 -1.559 -0.331; O 1.295 1.554 0.030; O 1.459 -1.129 -0.833; H 1.195 -1.428 1.972; H -1.773 1.929 0.735; H 1.979 1.609 0.749; H -2.265 -1.315 -0.411; H 2.370 -0.937 -0.438; H -2.935 1.817 -3.721; H 0.965 2.481 -0.186; H 1.339 -2.115 -0.739; H -1.251 -2.371 0.240; H -1.588 0.834 1.934; H -0.040 -0.526 2.594; O 1.279 -3.747 -0.266; H 1.556 -4.476 -0.840; H 0.394 -3.982 0.094; O -3.789 -0.525 -0.806; H -4.157 -0.160 0.013; H -3.255 0.207 -1.201; O -1.348 0.146 3.489; H -2.040 -0.447 3.818; H -1.114 0.750 4.241; O 3.256 1.580 1.847; H 3.017 1.454 2.780; H 3.863 2.337 1.834; O -4.502 1.907 -4.219; H -4.947 2.730 -3.965; H -4.981 1.186 -3.734; O -0.706 1.807 5.531; H 0.185 1.650 5.882; H -0.705 2.744 5.274; O -2.255 3.447 0.204; H -2.924 3.390 -0.498; H -2.637 4.033 0.878; O 3.757 -0.800 0.414; H 3.512 -1.477 1.080; H 3.697 0.047 0.907; O 2.343 -2.627 1.985; H 2.068 -3.221 1.247; H 2.458 -3.188 2.767; O 0.342 3.901 -0.622; H -0.601 3.859 -0.341; H 0.720 4.657 -0.148; O -5.702 -0.131 -2.837; H -5.811 -0.934 -3.369; H -5.080 -0.381 -2.117; O -1.130 -3.849 1.046; H -1.864 -4.467 0.898; H -1.010 -3.810 2.009"}], "run_times": ["a search by a learned potential (OrbMol-v2, with a cheap continuum), with single points by B3LYP-D4 in C-PCM water in PySCF, 3 runs (3 to 22 atoms): 18 to 140 s each on 8 vCPUs (AMD EPYC, Intel Xeon).", "relaxation of the likeliest forms by B3LYP-D4 in C-PCM water, in PySCF (22 atoms): 554 s on 8 vCPUs (AMD EPYC).", "a search by a learned potential (OrbMol-v2, with a cheap continuum), with single points and forces by B3LYP-D4 in C-PCM water in PySCF, 3 runs (22 to 27 atoms): 166 to 1,020 s each on 8 vCPUs (AMD EPYC).", "relaxation of the likeliest forms by B3LYP-D4 in C-PCM water, in PySCF, 2 runs (3 to 8 atoms): 17 to 45 s each on 4 vCPUs (AMD EPYC).", "vibrations by B3LYP-D4 in C-PCM water, in PySCF, 3 runs (3 to 8 atoms): 5 to 70 s each on 4 vCPUs (AMD EPYC).", "def2-TZVPD single points in PySCF, in four functionals in SMD water, and in ωB97M-V also in C-PCM and a vacuum, 11 runs (3 to 27 atoms): 11 to 1,634 s each on 4 vCPUs (AMD EPYC, Intel Xeon).", "vibrations by B3LYP-D4 in C-PCM water, in PySCF, 2 runs (19 to 24 atoms): 302 to 811 s each on 16 vCPUs (AMD EPYC).", "a search of outer waters by a learned potential (OrbMol-v2, with a cheap continuum), 10 runs (44 to 60 atoms): 517 to 1,366 s each on 32 vCPUs (AMD EPYC, Intel Xeon).", "relaxation with outer waters by B3LYP-D4 in C-PCM water, in PySCF, 9 runs (44 to 55 atoms): 475 to 1,444 s each on 16 vCPUs (AMD EPYC, Intel Xeon).", "vibrations with outer waters by B3LYP-D4 in C-PCM water, in PySCF, 16 runs (44 to 60 atoms): 1,480 to 2,710 s each on 32 vCPUs (AMD EPYC, Intel Xeon).", "def2-TZVPD single points in PySCF, in three functionals in SMD water, 9 runs (44 to 55 atoms): 438 to 1,897 s each on 16 vCPUs (AMD EPYC, Intel Xeon).", "relaxation of the likeliest forms by B3LYP-D4 in C-PCM water, in PySCF, 3 runs (24 to 27 atoms): 342 to 1,405 s each on 16 vCPUs (AMD EPYC, Intel Xeon).", "a search by a learned potential (OrbMol-v2, with a cheap continuum and a closed-shell stand-in for the centre), with single points and forces by B3LYP-D4 in C-PCM water in PySCF (24 atoms): 728 s on 8 vCPUs (AMD EPYC).", "relaxation with outer waters by B3LYP-D4 in C-PCM water, in PySCF (60 atoms): 1,166 s on 32 vCPUs (Intel Xeon).", "def2-TZVPD single points in PySCF, in three functionals in SMD water (60 atoms): 1,151 s on 32 vCPUs (AMD EPYC)."]}